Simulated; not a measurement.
{"formula": "Pb2Br3Cl", "space_group": "C2/m", "property": "electric field gradients and quadrupole couplings", "method": {"name": "r²SCAN+rVV10", "program": "dft", "known_error": "In our tests on 74 crystals, 83 quadrupole couplings of various elements lay typically 10% from the measured ones, and within 25% four times in five, though small ones can be far off."}, "notes": ["The gradients are for atoms at rest. Vzz is the tensor's principal value of largest size. A coupling is the size of eQVzz/h, for the isotope's tabulated quadrupole moment Q (Stone, IAEA, INDC(NDS)-0833, 2021). A site's number counts its element's sites in the structure's order.", "Spin–orbit coupling is left out, which can move the gradients at and beside Pb. In our tests it moved some heavy elements' by next to nothing, and Bi's in Bi₂Se₃ by over half.", "We haven't compared a gradient at Pb1 and Pb2 with measurement, so the known error doesn't cover it.", "The remaining notes are on the crystal's structure and ground state.", "Without spin–orbit coupling, the gap in r²SCAN+rVV10 of a halide of Tl or Pb is typically about 10% too narrow.", "With spin–orbit coupling a gap in r²SCAN+rVV10 is usually too narrow, so it needn't be nearer the real one than the gap without."], "structure": {"cell": {"a": 17.175, "b": 4.468, "c": 11.674, "beta": 116.66}, "sites": [["Pb", "4i", 0.117, 0, 0.4244], ["Pb", "4i", 0.3613, 0, 0.1616], ["Br", "4i", 0.1559, 0, 0.0203], ["Br", "4i", 0.2768, 0, 0.3835], ["Br", "4i", 0.4464, 0, 0.7746], ["Cl", "4i", 0.0738, 0, 0.6553]], "relaxed_in": "r²SCAN+rVV10", "starting_structure": "a calculated one from the Open Quantum Materials Database"}, "values": {"sites": {"Pb1": {"Vzz_1e21_V_per_m2": 3.52, "asymmetry": 0.03}, "Pb2": {"Vzz_1e21_V_per_m2": 5.68, "asymmetry": 0.36}, "Br1": {"Vzz_1e21_V_per_m2": 6.27, "asymmetry": 0.66, "isotope": "79Br", "quadrupole_coupling_size_MHz": 46.8, "highest_NQR_line_MHz": 25.0}, "Br2": {"Vzz_1e21_V_per_m2": 5.15, "asymmetry": 0.41, "isotope": "79Br", "quadrupole_coupling_size_MHz": 38.4, "highest_NQR_line_MHz": 19.7}, "Br3": {"Vzz_1e21_V_per_m2": -5.39, "asymmetry": 0.69, "isotope": "79Br", "quadrupole_coupling_size_MHz": 40.3, "highest_NQR_line_MHz": 21.7}, "Cl": {"Vzz_1e21_V_per_m2": -1.02, "asymmetry": 0.16, "Vzz_axis": "along a", "isotope": "35Cl", "quadrupole_coupling_size_MHz": 2.02, "highest_NQR_line_MHz": 1.01}}}, "ground_state": {"method": "r²SCAN+rVV10", "program": "dft", "energy_above_hull_meV_per_atom": 38, "magnetic_order": "none"}, "notes_on_the_results": {"notes": ["By Löwdin's projections, Cl's p orbital along the axis of Vzz holds 1.83 electrons, and the two across it 1.82 each on average. These counts move charge from anions to cations, so they compare only between sites with like neighbours, and to about 0.03 electron. In our tests an imbalance of under 0.2 electron followed the gradient poorly."]}, "run_times": {"this_property": ["r²SCAN+rVV10 single point with electric field gradients (12 atoms, 108 k-points): 6 s on 16 vCPUs (AMD EPYC).", "r²SCAN+rVV10 single point (12 atoms, 108 k-points): 8 s on 16 vCPUs (AMD EPYC).", "Together these used 3.7 vCPU-minutes."]}}